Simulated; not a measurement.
{"formula": "C15H20N2O3", "space_group": "Cc", "property": "effective masses", "method": {"name": "r²SCAN+rVV10 without spin–orbit coupling or phonons, as the bare bands' conductivity masses, averaged over each edge's carriers at 300 K", "program": "The DFT code and BoltzTraP2 26.3.1"}, "notes": ["A carrier's mass is the harmonic mean over directions.", "The distance to the next band is the least at one k-point, among the states within 0.1 eV of the edge.", "A density-of-states mass gives the effective density of states at 300 K, and can lie under the conductivity mass where a band isn't parabolic.", "Values are capped at 50 mₑ. A heavier mass is only rough, and the interpolation's noise can make it far too light.", "Coordinates of k are in the reciprocal axes of the conventional cell.", "The remaining notes are on the crystal's structure and ground state.", "In a crystal of molecules, the gap in r²SCAN+rVV10 was typically 35 to 45% narrower than by G₀W₀ in our tests."], "structure": {"cell": {"a": 6.545, "b": 12.605, "c": 16.529, "beta": 94.12}, "sites": [["C", "4a", 0, 0.0566, 0], ["C", "4a", 0.0104, 0.374, 0.2728], ["C", "4a", 0.0484, 0.3854, 0.3546], ["C", "4a", 0.0642, 0.3381, 0.9225], ["C", "4a", 0.0972, 0.3406, 0.7775], ["C", "4a", 0.1372, 0.3979, 0.5245], ["C", "4a", 0.1648, 0.3323, 0.007], ["C", "4a", 0.1839, 0.3313, 0.8562], ["C", "4a", 0.2504, 0.4069, 0.3879], ["C", "4a", 0.2674, 0.1368, 0.3293], ["C", "4a", 0.2912, 0.1298, 0.1782], ["C", "4a", 0.3554, 0.4034, 0.2509], ["C", "4a", 0.3537, 0.1469, 0.4081], ["C", "4a", 0.3868, 0.1423, 0.2628], ["C", "4a", 0.4039, 0.4165, 0.3319], ["H", "4a", 0.0618, 0.0687, 0.8522], ["H", "4a", 0.06, -0.0094, 0.9664], ["H", "4a", 0.0265, 0.4632, 0.5235], ["H", "4a", 0.0568, 0.3236, 0.5108], ["H", "4a", 0.0559, 0.1649, 0.5869], ["H", "4a", 0.1034, 0.1248, 0.9978], ["H", "4a", 0.1036, 0.1248, 0.3184], ["H", "4a", 0.1303, 0.3681, 0.1593], ["H", "4a", 0.1265, 0.1449, 0.176], ["H", "4a", 0.1919, 0.3327, 0.7265], ["H", "4a", 0.2114, 0.392, 0.5853], ["H", "4a", 0.2574, 0.1445, 0.4588], ["H", "4a", 0.2953, 0.1556, 0.5934], ["H", "4a", 0.3468, 0.3183, 0.8683], ["H", "4a", 0.312, 0.0488, 0.156], ["H", "4a", 0.3578, 0.1843, 0.1361], ["H", "4a", 0.3596, 0.143, 0.7441], ["H", "4a", 0.4232, 0.1231, 0.8933], ["H", "4a", 0.4702, 0.4062, 0.2068], ["H", "4a", 0.4951, 0.4691, 0.5625], ["O", "4a", 0.0515, 0.3445, 0.0656], ["O", "4a", 0.1752, 0.1529, 0.6252], ["O", "4a", 0.3546, 0.3173, 0.0145], ["N", "4a", 0.1618, 0.3828, 0.2218], ["N", "4a", 0.2939, 0.4169, 0.4679]], "relaxed_in": "r²SCAN+rVV10", "starting_structure": "a measured one from the Crystallography Open Database"}, "values": {"electron_mass_mₑ": 8.9, "electron_masses_by_direction_mₑ": {"normal to the ab plane": 3.6, "along a": 22, "along b": "over 50"}, "electron_density_of_states_mass_mₑ": 12, "effective_density_of_conduction_states_at_300_K_per_cm3": 1e+21, "conduction_bottom_at": "zone-boundary point k = (0, 1, 0)", "distance_to_the_next_conduction_band_eV": 0.0, "hole_mass_mₑ": 26, "hole_masses_by_direction_mₑ": {"along b": 13, "at 5° from a": 42, "at 5° from the normal to the ab plane": "over 50"}, "hole_density_of_states_mass_mₑ": 13, "effective_density_of_valence_states_at_300_K_per_cm3": 1.2e+21, "valence_top_at": "Γ", "distance_to_the_next_valence_band_eV": 0.0}, "ground_state": {"method": "r²SCAN+rVV10", "program": "dft", "energy_above_hull_meV_per_atom": 134, "magnetic_order": "none"}, "notes_on_the_results": {"notes": ["The conduction band comes within 0.02 eV of its bottom at Γ too.", "Electrons, whose edge lies at the zone-boundary point k = (0, 1, 0): 3.57 mₑ normal to the ab plane, 21.5 along a and 91 along b, with a harmonic mean of 8.88. Their band comes within 0.02 eV of that edge at Γ, where the gap counts as direct. Their density-of-states mass, with all bands and valleys, is 12.0 mₑ. At the edge's own wavevector, the next band lies 0.11 eV higher. Among the states within 0.1 eV of the edge, that vertical distance falls to zero.", "Holes, whose edge lies at Γ: 12.6 mₑ along b, 41.5 at 5° from a and 75 at 5° from the normal to the ab plane, with a harmonic mean of 25.6. Their density-of-states mass, with all bands and valleys, is 13.4 mₑ. At the edge's own wavevector, the next band lies 0.03 eV lower. Among the states within 0.1 eV of the edge, that vertical distance falls to zero.", "The remaining notes are on the crystal's structure and ground state.", "Its volume ends 6% smaller than in the measured structure from which it began. The calculation leaves out thermal and zero-point expansion."], "on_the_method": {"known_error": "We have no test on crystals of molecules or on bands as narrow as its electrons' and holes', whose masses depend strongly on the functional, and whose real carriers often hop as small polarons."}}, "run_times": {"this_property": ["r²SCAN+rVV10 single point with band energies, 6 runs (80 atoms, 16 k-points): from 12 s (bands at 1 k-point) to 2.5 min (bands at 320 k-points) on 16 vCPUs, summing to 8.5 min.", "BoltzTraP2, band interpolation and Boltzmann transport (80 atoms, 10 bands, 443 irreducible k-points): 4 s on 4 vCPUs (Intel Xeon).", "Together these used 2.3 vCPU-hours."]}}